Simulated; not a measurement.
{"formula": "PuBO3", "space_group": "P2_1/m", "property": "orbital make-up of the electronic states", "method": {"name": "r²SCAN+U (U = 1 eV on Pu), with Löwdin's projections of the states", "program": "dft", "known_error": "We haven't tested it with a U on an f shell, and without a U another choice of orbitals often changes a share by 10 to 60% of itself, and typically moves a centre by 0.1 eV, or by 0.3 for an early metal's d and 0.7 for a metal's p."}, "notes": ["The DFT code projects the states on free atoms' orbitals, made orthogonal by Löwdin's method, and our own script averages over energy, so counts and shares are approximate.", "A shell's centre is the mean energy of the middle 80% of its filled states, over all its element's atoms, and its marks are the means around their 10% and 90% points. Its count includes its share of the bonds, so a formally empty shell has one too.", "What a shell has below the lowest energy that is counted, as in the 2s bands of N, O and F, is left out, so its count can be short.", "Energies are from the valence-band top, and states are counted down to −12 eV. A shell may have gaps between its marks, so its centre is a mean and needn't be a level. Weight in a distant band can pull a mark far out, and the centre too.", "The U lowers the filled states of the shell that it acts on and raises the empty ones, so these figures depend on its size.", "In reality the 5f states of Pu are much changed by spin–orbit coupling and by correlation, which are left out, so their figures are only a rough guide.", "The shares of the highest filled and the lowest empty state are means over any states that are degenerate with them. Those within 0.3 eV can differ, since a flatter band nearby can outweigh that state.", "The rest of the states lies in shells that aren't named, such as most elements' outer s, or in no orbital, as between the atoms. Most metals' empty p shells aren't projected on, so their neighbours' counts and shares take in part of that weight.", "The d shell of Pu is wide enough to take in part of the neighbours' states, so its weight in the filled states can be too high.", "The remaining notes are on the crystal's structure and ground state.", "With spin–orbit coupling a gap in r²SCAN+U is usually too narrow, so it needn't be nearer the real one than the gap without.", "r²SCAN+U can choose the wrong magnetic order, or give one to a crystal that really has none."], "caution": "The crystal's structure or ground state is in some doubt; see the notes after the results.", "structure": {"cell": {"a": 4.096, "b": 5.019, "c": 6.208, "beta": 106.83}, "sites": [["Pu", "2e", 0.1257, 0.25, 0.2741], ["B", "2e", 0.4991, 0.25, 0.7575], ["O", "2e", 0.8323, 0.25, 0.8874], ["O", "4f", 0.3444, 0.0136, 0.6755]], "relaxed_in": "r²SCAN+U (U = 1 eV on Pu)", "starting_structure": "a calculated one, made by putting other elements into a structure from the Materials Project or the Crystallography Open Database and relaxing it with the learned potential PET-OMat"}, "values": {"filled_shells": {"Pu 6d": {"electrons_per_atom": 1.1, "centre_eV": -5.53, "lower_mark_eV": -7.9, "upper_mark_eV": -3.5}, "Pu 5f": {"electrons_per_atom": 5.2, "centre_eV": -0.88, "lower_mark_eV": -2.7, "upper_mark_eV": -0.1}, "B 2p": {"electrons_per_atom": 1.0, "centre_eV": -6.65, "lower_mark_eV": -7.5, "upper_mark_eV": -5.4}, "O 2p": {"electrons_per_atom": 4.8, "centre_eV": -4.98, "lower_mark_eV": -7.7, "upper_mark_eV": -3.2}}, "shares_within_0.3_eV_of_the_valence_band_top_percent": {"Pu 5f": 95, "O 2p": 3, "the rest": 1}, "shares_within_0.3_eV_of_the_conduction_band_bottom_percent": {"Pu 5f": 92, "O 2p": 4, "Pu 6d": 2, "B 2p": 1, "the rest": 2}, "shares_of_the_highest_filled_state_percent": {"Pu 5f": 93, "O 2p": 6, "the rest": 1}, "shares_of_the_lowest_empty_state_percent": {"Pu 5f": 92, "O 2p": 3, "Pu 6d": 2, "B 2p": 1, "the rest": 2}}, "ground_state": {"method": "r²SCAN+U", "program": "dft", "energy_above_hull_meV_per_atom": 29, "magnetic_order": "antiferromagnetic", "kind_of_order_is_decided_in_this_method": false}, "notes_on_the_results": {"notes": ["The remaining notes are on the crystal's structure and ground state.", "The crystal lies 29 meV per atom above another structure of this formula, one from OQMD in space group Cmcm.", "The ground state's moments on plutonium are the spins alone, without the orbital moments that spin–orbit coupling brings. The real moments on plutonium, and their order, may be quite different, or they may vanish.", "The magnetic order is undecided, since the lowest states are too close to rank with confidence.", "The gap depends on the order: in r²SCAN+U and on the same k-points, another state, with a net moment of 5.0 μB per formula unit, has a gap that is 0.19 eV narrower.", "The electrons with a U may settle in several states, and this is the lowest that a search found in this cell."]}, "run_times": {"this_property": ["r²SCAN+U single point with density of states (10 atoms, 175 k-points, 1,540-point k-mesh for the density of states, spin-polarised): 1.9 min on 16 vCPUs (Intel Xeon)."]}}